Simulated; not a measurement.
{"formula": "SnS", "space_group": "P4/m", "property": "Bader charges", "method": {"name": "r²SCAN+rVV10, with Bader's analysis of the density", "program": "our DFT code", "known_error": "In our tests on over 100 crystals, our DFT code's and VASP's mean charges of an element differed by 0.01 e in the median, and by about 0.3 e at most, in perchlorates, where our DFT code's match a calculation with all the electrons."}, "notes": ["Sites are numbered by element in the order of the structure's list, and are given only where an element's atoms differ by 0.05 e or more.", "A Bader charge is not an oxidation state: in a salt it's usually smaller, and in an alloy it also counts how the atoms share the space.", "Our own script averages the atoms' charges, and gives any maximum of the density on a bond between two like atoms of a non-metal or metalloid to those atoms.", "The values leave out spin–orbit coupling."], "caution": "The crystal's structure or ground state is in some doubt; see the notes after the results.", "structure": {"cell": {"a": 11.169, "c": 3.761}, "sites": [["Sn", "4j", 0.0726, 0.288, 0], ["Sn", "4k", 0.306, 0.59, 0.5], ["S", "4j", 0.176, 0.5045, 0], ["S", "4k", 0.1937, 0.7977, 0.5]], "relaxed_in": "r²SCAN+rVV10", "starting_structure": "a calculated one from the Alexandria database"}, "values": {"mean_charges_e": {"Sn": 0.99, "S": -0.99}, "charges_of_unlike_sites_e": {"Sn1": 1.04, "Sn2": 0.94}, "mean_basin_volumes_Å3": {"Sn": 26.9, "S": 30.3}}, "ground_state": {"method": "r²SCAN+rVV10", "program": "our DFT code", "energy_above_hull_meV_per_atom": 124, "magnetic_order": "none"}, "notes_on_the_results": {"notes": ["The basins leave out 2% of the cell, where the density is under 0.001 electrons per bohr³.", "The remaining notes are on the crystal's structure and ground state.", "The crystal lies 124 meV per atom above another structure of this formula, a measured one (COD 8104281) in space group Pnma.", "At its size, the gap in r²SCAN+rVV10 is typically 20 to 40% too narrow, by our tests, and can be under half the real one."]}, "run_times": {"this_property": ["Our DFT code, r²SCAN+rVV10 single point with Bader charges (16 atoms, 80 k-points): 21 s on 4 vCPUs (AMD EPYC)."]}}